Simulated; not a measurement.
{"formula": "MnSc2NpO8", "space_group": "Cmmm", "property": "altermagnetism and spin splitting", "method": {"name": "r²SCAN+U (U = 1.7 eV on Mn and 1 eV on Np)", "program": "dft", "known_error": "Its classing of a given order agreed with a second analysis for all 137 antiferromagnets in our tests, so it is as sure as the calculated order and structure."}, "notes": ["These values belong to the calculated collinear order, which may well not be the real one, and another order would have others.", "The values leave out spin–orbit coupling.", "The remaining notes are on the crystal's structure and ground state.", "The moments on neptunium are the spins alone, without the orbital moment, which opposes the spin and is usually as large or larger. The real moments on neptunium, and their order, may be quite different, or they may vanish.", "In our tests on oxides, the gap in r²SCAN with a U missed measured ones by 0.5 eV on average, and was about as often too wide as too narrow.", "r²SCAN+U can choose the wrong magnetic order, or give one to a crystal that really has none."], "structure": {"cell": {"a": 6.588, "b": 6.821, "c": 6.316}, "sites": [["Mn", "2a", 0, 0, 0], ["Sc", "4l", 0, 0.5, 0.2321], ["Np", "2d", 0, 0, 0.5], ["O", "4g", 0.2873, 0, 0], ["O", "4h", 0.3037, 0, 0.5], ["O", "8n", 0, 0.1853, 0.2342]], "relaxed_in": "r²SCAN+U (U = 1.7 eV on Mn and 1 eV on Np)", "starting_structure": "a calculated one from the Alexandria database"}, "values": {"is_altermagnet": false, "largest_spin_moment_within_a_sphere_μB": 2.61}, "ground_state": {"method": "r²SCAN+U", "program": "dft", "energy_above_hull_meV_per_atom": 60, "magnetic_order": "antiferromagnetic"}, "notes_on_the_results": {"notes": ["In the calculated order, spins are parallel out to 3.16 Å, and opposed in half of the Mn–Mn pairs at 4.74 Å and in half of the Np–Np pairs at 4.74 Å. The real crystal's pattern can be another.", "It isn't an altermagnet, since a translation takes one spin's atoms to the other's, which makes the two spins' bands the same at every k-point. None of the orders that were searched is one."]}}